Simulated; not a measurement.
{"series": "The ions of HfX, in the gas", "what_changes": "the ligand X", "about": "These values are gathered from the members' own records, and the series may have further members that aren't given here. A pair of members is compared in the methods that have both. The methods disagree on it if two put it in opposite orders, each by more than any stated margin, and it's otherwise too close to tell if one is within that margin. Signs are counted likewise. A percentage is null where the mean size is within the margin. Agreement between methods doesn't show that they're right.", "quantities": [{"quantity": "the vertical ionisation energy, in eV", "methods_and_checks": ["Single points in PySCF, in a triple-zeta basis with diffuse functions (quadruple zeta for CCSD(T)), on ωB97X-D3(BJ) structures, with a shared spin–orbit shift and, unless the value is vertical, zero-point energy. A member may never have been made. The check that follows covers only the members that are marked as within it. On 24 measured vertical ionisation energies of transition metals' compounds (d⁰ and d¹⁰ halides and oxides, metallocenes and two carbonyls), ωB97M-V is off by a mean of 0.22 eV (2.3%), which passes the limit of 5% that was set beforehand, as do its trends."], "members": [{"member": "HfCp (X = Cp)", "note": "In ωB97M-V, HfCp⁺ at the neutral's structure is a mixture of spins (⟨S²⟩ is 0.57, against 0.00 for a pure singlet), and no energy is corrected for that. In the reference determinant of CCSD(T), HfCp is a mixture of spins (⟨S²⟩ is 0.97, against 0.75 for a pure doublet), which makes CCSD(T) and B2GP-PLYP-D3(BJ) less sure.", "ωB97M-V": 6.02, "PBE0-D3(BJ)": 5.97, "r²SCAN-D4": 5.97, "B2GP-PLYP-D3(BJ)": 5.98, "CCSD(T)": 6.2}, {"member": "Hf(MeCp) (X = MeCp, methylcyclopentadienyl)", "note": "In ωB97M-V, Hf(MeCp)⁺ at the neutral's structure is a mixture of spins (⟨S²⟩ is 0.56, against 0.00 for a pure singlet), and no energy is corrected for that. In the reference determinant of CCSD(T), Hf(MeCp) is a mixture of spins (⟨S²⟩ is 0.96, against 0.75 for a pure doublet), which makes CCSD(T) and B2GP-PLYP-D3(BJ) less sure.", "ωB97M-V": 5.91, "PBE0-D3(BJ)": 5.85, "r²SCAN-D4": 5.84, "B2GP-PLYP-D3(BJ)": 5.86, "CCSD(T)": 6.09}, {"member": "Hf(EtCp) (X = EtCp, ethylcyclopentadienyl)", "note": "In ωB97M-V, Hf(EtCp)⁺ at the neutral's structure is a mixture of spins (⟨S²⟩ is 0.55, against 0.00 for a pure singlet), and no energy is corrected for that. In the reference determinant of CCSD(T), Hf(EtCp) is a mixture of spins (⟨S²⟩ is 0.96, against 0.75 for a pure doublet), which makes CCSD(T) and B2GP-PLYP-D3(BJ) less sure.", "ωB97M-V": 5.88, "PBE0-D3(BJ)": 5.82, "r²SCAN-D4": 5.81, "B2GP-PLYP-D3(BJ)": 5.82, "CCSD(T)": 6.06}, {"member": "HfH (X = H)", "note": "The spin–orbit shift, which is only rough for a transition metal's ions, is 0.14 eV for this value. In ωB97M-V, HfH⁺ at the neutral's structure is a mixture of spins (⟨S²⟩ is 0.53, against 0.00 for a pure singlet), and no energy is corrected for that.", "ωB97M-V": 6.85, "PBE0-D3(BJ)": 6.8, "r²SCAN-D4": 6.84, "B2GP-PLYP-D3(BJ)": 6.81, "CCSD(T)": 6.91}, {"member": "HfMe (X = Me)", "note": "In ωB97M-V, HfMe⁺ at the neutral's structure is a mixture of spins (⟨S²⟩ is 0.38, against 0.00 for a pure singlet), and no energy is corrected for that.", "ωB97M-V": 6.43, "PBE0-D3(BJ)": 6.39, "r²SCAN-D4": 6.35, "B2GP-PLYP-D3(BJ)": 6.41, "CCSD(T)": 6.51}, {"member": "HfEt (X = Et)", "note": "In ωB97M-V, HfEt⁺ at the neutral's structure is a mixture of spins (⟨S²⟩ is 0.35, against 0.00 for a pure singlet), and no energy is corrected for that.", "ωB97M-V": 6.29, "PBE0-D3(BJ)": 6.25, "r²SCAN-D4": 6.19, "B2GP-PLYP-D3(BJ)": 6.27, "CCSD(T)": 6.37}, {"member": "HfF (X = F)", "note": "In ωB97M-V, HfF⁺ at the neutral's structure is a mixture of spins (⟨S²⟩ is 0.43, against 0.00 for a pure singlet), and no energy is corrected for that.", "ωB97M-V": 7.24, "PBE0-D3(BJ)": 7.22, "r²SCAN-D4": 7.11, "B2GP-PLYP-D3(BJ)": 7.23, "CCSD(T)": 7.3}, {"member": "HfCl (X = Cl)", "note": "The spin–orbit shift, which is only rough for a transition metal's ions, is 0.11 eV for this value. In ωB97M-V, HfCl⁺ at the neutral's structure is a mixture of spins (⟨S²⟩ is 0.46, against 0.00 for a pure singlet), and no energy is corrected for that. Its own record has more doubts.", "ωB97M-V": 7.12, "PBE0-D3(BJ)": 7.05, "r²SCAN-D4": 6.94, "B2GP-PLYP-D3(BJ)": 7.09, "CCSD(T)": 7.19}, {"member": "HfBr (X = Br)", "note": "The spin–orbit shift, which is only rough for a transition metal's ions, is 0.11 eV for this value. In ωB97M-V, HfBr⁺ at the neutral's structure is a mixture of spins (⟨S²⟩ is 0.47, against 0.00 for a pure singlet), and no energy is corrected for that. Its own record has more doubts.", "ωB97M-V": 7.06, "PBE0-D3(BJ)": 6.96, "r²SCAN-D4": 6.86, "B2GP-PLYP-D3(BJ)": 6.99, "CCSD(T)": 7.11}, {"member": "HfI (X = I)", "note": "The spin–orbit shift, which is only rough for a transition metal's ions, is 0.11 eV for this value. In ωB97M-V, HfI⁺ at the neutral's structure is a mixture of spins (⟨S²⟩ is 0.48, against 0.00 for a pure singlet), and no energy is corrected for that. Its own record has more doubts.", "ωB97M-V": 6.91, "PBE0-D3(BJ)": 6.77, "r²SCAN-D4": 6.68, "B2GP-PLYP-D3(BJ)": 6.79, "CCSD(T)": 6.91}, {"member": "Hf(NCO) (X = NCO, isocyanato)", "note": "In ωB97M-V, Hf(NCO)⁺ at the neutral's structure is a mixture of spins (⟨S²⟩ is 0.37, against 0.00 for a pure singlet), and no energy is corrected for that.", "ωB97M-V": 6.95, "PBE0-D3(BJ)": 6.89, "r²SCAN-D4": 6.79, "B2GP-PLYP-D3(BJ)": 6.93, "CCSD(T)": 7.02}, {"member": "Hf(NH2) (X = NH2, amido)", "note": "In ωB97M-V, Hf(NH2)⁺ at the neutral's structure is a mixture of spins (⟨S²⟩ is 0.25, against 0.00 for a pure singlet), and no energy is corrected for that.", "ωB97M-V": 6.36, "PBE0-D3(BJ)": 6.36, "r²SCAN-D4": 6.3, "B2GP-PLYP-D3(BJ)": 6.36, "CCSD(T)": 6.4}, {"member": "Hf(NMe2) (X = NMe2, dimethylamido)", "note": "In the reference determinant of CCSD(T), Hf(NMe2)⁺ at the neutral's structure is a mixture of spins (⟨S²⟩ is 0.48, against 0.00 for a pure singlet), which makes CCSD(T) and B2GP-PLYP-D3(BJ) less sure.", "ωB97M-V": 6.02, "PBE0-D3(BJ)": 6.0, "r²SCAN-D4": 5.97, "B2GP-PLYP-D3(BJ)": 5.98, "CCSD(T)": 6.02}, {"member": "Hf(NEtMe) (X = NEtMe, ethylmethylamido)", "note": "In the reference determinant of CCSD(T), Hf(NEtMe)⁺ at the neutral's structure is a mixture of spins (⟨S²⟩ is 0.48, against 0.00 for a pure singlet), which makes CCSD(T) and B2GP-PLYP-D3(BJ) less sure.", "ωB97M-V": 5.97, "PBE0-D3(BJ)": 5.94, "r²SCAN-D4": 5.91, "B2GP-PLYP-D3(BJ)": 5.92, "CCSD(T)": 5.96}, {"member": "Hf(NEt2) (X = NEt2, diethylamido)", "note": "In the reference determinant of CCSD(T), Hf(NEt2)⁺ at the neutral's structure is a mixture of spins (⟨S²⟩ is 0.47, against 0.00 for a pure singlet), which makes CCSD(T) and B2GP-PLYP-D3(BJ) less sure.", "ωB97M-V": 5.91, "PBE0-D3(BJ)": 5.88, "r²SCAN-D4": 5.85, "B2GP-PLYP-D3(BJ)": 5.86, "CCSD(T)": 5.91}, {"member": "Hf(OH) (X = OH, hydroxo)", "note": "In ωB97M-V, Hf(OH)⁺ at the neutral's structure is a mixture of spins (⟨S²⟩ is 0.29, against 0.00 for a pure singlet), and no energy is corrected for that.", "ωB97M-V": 6.54, "PBE0-D3(BJ)": 6.55, "r²SCAN-D4": 6.48, "B2GP-PLYP-D3(BJ)": 6.54, "CCSD(T)": 6.6}, {"member": "Hf(OMe) (X = OMe, methoxo)", "note": "In ωB97M-V, Hf(OMe)⁺ at the neutral's structure is a mixture of spins (⟨S²⟩ is 0.19, against 0.00 for a pure singlet), and no energy is corrected for that.", "ωB97M-V": 6.27, "PBE0-D3(BJ)": 6.27, "r²SCAN-D4": 6.22, "B2GP-PLYP-D3(BJ)": 6.24, "CCSD(T)": 6.29}, {"member": "Hf(OEt) (X = OEt, ethoxo)", "note": "In ωB97M-V, Hf(OEt)⁺ at the neutral's structure is a mixture of spins (⟨S²⟩ is 0.17, against 0.00 for a pure singlet), and no energy is corrected for that.", "ωB97M-V": 6.2, "PBE0-D3(BJ)": 6.2, "r²SCAN-D4": 6.15, "B2GP-PLYP-D3(BJ)": 6.17, "CCSD(T)": 6.22}, {"member": "Hf(OiPr) (X = OiPr, isopropoxo)", "note": "In ωB97M-V, Hf(OiPr)⁺ at the neutral's structure is a mixture of spins (⟨S²⟩ is 0.16, against 0.00 for a pure singlet), and no energy is corrected for that.", "ωB97M-V": 6.14, "PBE0-D3(BJ)": 6.14, "r²SCAN-D4": 6.1, "B2GP-PLYP-D3(BJ)": 6.1, "CCSD(T)": 6.16}, {"member": "Hf(SH) (X = SH, sulfanyl)", "note": "In ωB97M-V, Hf(SH)⁺ at the neutral's structure is a mixture of spins (⟨S²⟩ is 0.41, against 0.00 for a pure singlet), and no energy is corrected for that. In the reference determinant of B2GP-PLYP-D3(BJ), Hf(SH) is a mixture of spins (⟨S²⟩ is 0.94, against 0.75 for a pure doublet), which makes B2GP-PLYP-D3(BJ) less sure.", "ωB97M-V": 6.78, "PBE0-D3(BJ)": 6.72, "r²SCAN-D4": 6.65, "B2GP-PLYP-D3(BJ)": 6.72, "CCSD(T)": 6.83}], "agreement": {"margin": 0.05, "all methods": {"on_each_member's_sign": {"agree": 20, "disagree": 0}, "on_each_pair's_order": {"agree": 167, "disagree": 5, "too_close_to_tell": 18}}, "PBE0-D3(BJ) against ωB97M-V": {"on_each_member's_sign": {"agree": 20, "disagree": 0}, "on_each_pair's_order": {"agree": 178, "disagree": 0, "too_close_to_tell": 12}, "mean_difference": -0.041, "mean_absolute_difference_as_percent_of_the_mean_size": 0.7, "mean_absolute_difference_in_changes_between_members_as_percent_of_their_mean_size": 7.8}, "r²SCAN-D4 against ωB97M-V": {"on_each_member's_sign": {"agree": 20, "disagree": 0}, "on_each_pair's_order": {"agree": 175, "disagree": 1, "too_close_to_tell": 14}, "mean_difference": -0.092, "mean_absolute_difference_as_percent_of_the_mean_size": 1.4, "mean_absolute_difference_in_changes_between_members_as_percent_of_their_mean_size": 12.3}, "B2GP-PLYP-D3(BJ) against ωB97M-V": {"on_each_member's_sign": {"agree": 20, "disagree": 0}, "on_each_pair's_order": {"agree": 180, "disagree": 0, "too_close_to_tell": 10}, "mean_difference": -0.039, "mean_absolute_difference_as_percent_of_the_mean_size": 0.6, "mean_absolute_difference_in_changes_between_members_as_percent_of_their_mean_size": 5.5}, "CCSD(T) against ωB97M-V": {"on_each_member's_sign": {"agree": 20, "disagree": 0}, "on_each_pair's_order": {"agree": 173, "disagree": 3, "too_close_to_tell": 14}, "mean_difference": 0.0605, "mean_absolute_difference_as_percent_of_the_mean_size": 1.0, "mean_absolute_difference_in_changes_between_members_as_percent_of_their_mean_size": 12.0}}}, {"quantity": "the adiabatic ionisation energy, in eV", "methods_and_checks": ["Single points in PySCF, in a triple-zeta basis with diffuse functions (quadruple zeta for CCSD(T)), on ωB97X-D3(BJ) structures, with a shared spin–orbit shift and, unless the value is vertical, zero-point energy. A member may never have been made. Each ion has the lowest form that any start reached. Other isomers weren't searched for, and may lie lower. The check that follows covers only the members that are marked as within it. On 23 measured adiabatic ionisation energies of transition metals' compounds (small oxides, carbonyls, Cp compounds and three monofluorides), ωB97M-V is off by a mean of 0.22 eV (2.9%), which passes the limit of 5% that was set beforehand, as do its trends."], "members": [{"member": "HfCp (X = Cp)", "note": "The methods disagree on the spin of HfCp⁺: the triplet is lower in PBE0-D3(BJ) and r²SCAN-D4, by up to 0.08 eV. The relaxed HfCp⁺ is taken as the singlet in every method. In the reference determinant of CCSD(T), HfCp is a mixture of spins (⟨S²⟩ is 0.97, against 0.75 for a pure doublet), which makes CCSD(T) and B2GP-PLYP-D3(BJ) less sure. Its own record has more doubts.", "ωB97M-V": 5.97, "PBE0-D3(BJ)": 5.9, "r²SCAN-D4": 5.9, "B2GP-PLYP-D3(BJ)": 5.93, "CCSD(T)": 6.16}, {"member": "Hf(MeCp) (X = MeCp, methylcyclopentadienyl)", "note": "The methods disagree on the spin of Hf(MeCp)⁺: the triplet is lower in PBE0-D3(BJ) and r²SCAN-D4, by up to 0.07 eV. The relaxed Hf(MeCp)⁺ is taken as the singlet in every method. In the reference determinant of CCSD(T), Hf(MeCp) is a mixture of spins (⟨S²⟩ is 0.96, against 0.75 for a pure doublet), which makes CCSD(T) and B2GP-PLYP-D3(BJ) less sure. Its own record has more doubts.", "ωB97M-V": 5.87, "PBE0-D3(BJ)": 5.79, "r²SCAN-D4": 5.78, "B2GP-PLYP-D3(BJ)": 5.83, "CCSD(T)": 6.07}, {"member": "Hf(EtCp) (X = EtCp, ethylcyclopentadienyl)", "note": "The methods disagree on the spin of Hf(EtCp)⁺: the triplet is lower in PBE0-D3(BJ) and r²SCAN-D4, by up to 0.08 eV. The relaxed Hf(EtCp)⁺ is taken as the singlet in every method. In the reference determinant of CCSD(T), Hf(EtCp) is a mixture of spins (⟨S²⟩ is 0.96, against 0.75 for a pure doublet), which makes CCSD(T) and B2GP-PLYP-D3(BJ) less sure. Its own record has more doubts.", "ωB97M-V": 5.83, "PBE0-D3(BJ)": 5.75, "r²SCAN-D4": 5.75, "B2GP-PLYP-D3(BJ)": 5.78, "CCSD(T)": 6.03}, {"member": "HfH (X = H)", "note": "The spin–orbit shift, which is only rough for a transition metal's ions, is 0.11 eV for this value. In ωB97M-V, HfH⁺ is a mixture of spins (⟨S²⟩ is 0.50, against 0.00 for a pure singlet), and no energy is corrected for that.", "ωB97M-V": 6.77, "PBE0-D3(BJ)": 6.74, "r²SCAN-D4": 6.78, "B2GP-PLYP-D3(BJ)": 6.75, "CCSD(T)": 6.86}, {"member": "HfMe (X = Me)", "note": "In ωB97M-V, HfMe⁺ is a mixture of spins (⟨S²⟩ is 0.33, against 0.00 for a pure singlet), and no energy is corrected for that.", "ωB97M-V": 6.37, "PBE0-D3(BJ)": 6.34, "r²SCAN-D4": 6.3, "B2GP-PLYP-D3(BJ)": 6.37, "CCSD(T)": 6.47}, {"member": "HfEt (X = Et)", "note": "HfEt⁺ has 1 new Hf–C contact at a bonding distance (2.59 Å) and 1 new Hf–H contact at a bonding distance (2.33 Å). So this value isn't comparable with an intact ion's. In ωB97M-V, HfEt⁺ is a mixture of spins (⟨S²⟩ is 0.35, against 0.00 for a pure singlet), and no energy is corrected for that.", "ωB97M-V": 6.26, "PBE0-D3(BJ)": 6.19, "r²SCAN-D4": 6.12, "B2GP-PLYP-D3(BJ)": 6.26, "CCSD(T)": 6.38}, {"member": "HfF (X = F)", "note": "In ωB97M-V, HfF⁺ is a mixture of spins (⟨S²⟩ is 0.38, against 0.00 for a pure singlet), and no energy is corrected for that.", "ωB97M-V": 7.15, "PBE0-D3(BJ)": 7.12, "r²SCAN-D4": 7.02, "B2GP-PLYP-D3(BJ)": 7.15, "CCSD(T)": 7.22}, {"member": "HfCl (X = Cl)", "note": "The spin–orbit shift, which is only rough for a transition metal's ions, is 0.11 eV for this value. In the reference determinant of B2GP-PLYP-D3(BJ), HfCl is a mixture of spins (⟨S²⟩ is 0.90, against 0.75 for a pure doublet), which makes B2GP-PLYP-D3(BJ) less sure. Its own record has more doubts.", "ωB97M-V": 6.98, "PBE0-D3(BJ)": 6.92, "r²SCAN-D4": 6.83, "B2GP-PLYP-D3(BJ)": 6.97, "CCSD(T)": 7.07}, {"member": "HfBr (X = Br)", "note": "The spin–orbit shift, which is only rough for a transition metal's ions, is 0.12 eV for this value. In the reference determinant of B2GP-PLYP-D3(BJ), HfBr is a mixture of spins (⟨S²⟩ is 0.94, against 0.75 for a pure doublet), which makes B2GP-PLYP-D3(BJ) less sure. Its own record has more doubts.", "ωB97M-V": 6.93, "PBE0-D3(BJ)": 6.84, "r²SCAN-D4": 6.75, "B2GP-PLYP-D3(BJ)": 6.88, "CCSD(T)": 7.01}, {"member": "HfI (X = I)", "note": "The spin–orbit shift, which is only rough for a transition metal's ions, is 0.12 eV for this value. In the reference determinant of B2GP-PLYP-D3(BJ), HfI is a mixture of spins (⟨S²⟩ is 1.01, against 0.75 for a pure doublet), which makes B2GP-PLYP-D3(BJ) less sure. Its own record has more doubts.", "ωB97M-V": 6.84, "PBE0-D3(BJ)": 6.72, "r²SCAN-D4": 6.64, "B2GP-PLYP-D3(BJ)": 6.75, "CCSD(T)": 6.88}, {"member": "Hf(NCO) (X = NCO, isocyanato)", "note": "In ωB97M-V, Hf(NCO)⁺ is a mixture of spins (⟨S²⟩ is 0.25, against 0.00 for a pure singlet), and no energy is corrected for that.", "ωB97M-V": 6.7, "PBE0-D3(BJ)": 6.65, "r²SCAN-D4": 6.59, "B2GP-PLYP-D3(BJ)": 6.7, "CCSD(T)": 6.78}, {"member": "Hf(NH2) (X = NH2, amido)", "note": "In ωB97M-V, Hf(NH2)⁺ is a mixture of spins (⟨S²⟩ is 0.18, against 0.00 for a pure singlet), and no energy is corrected for that.", "ωB97M-V": 6.25, "PBE0-D3(BJ)": 6.25, "r²SCAN-D4": 6.21, "B2GP-PLYP-D3(BJ)": 6.27, "CCSD(T)": 6.32}, {"member": "Hf(NMe2) (X = NMe2, dimethylamido)", "note": "In the reference determinant of CCSD(T), Hf(NMe2)⁺ is a mixture of spins (⟨S²⟩ is 0.42, against 0.00 for a pure singlet), which makes CCSD(T) less sure.", "ωB97M-V": 5.9, "PBE0-D3(BJ)": 5.9, "r²SCAN-D4": 5.88, "B2GP-PLYP-D3(BJ)": 5.8, "CCSD(T)": 5.93}, {"member": "Hf(NEtMe) (X = NEtMe, ethylmethylamido)", "note": "In the reference determinant of CCSD(T), Hf(NEtMe)⁺ is a mixture of spins (⟨S²⟩ is 0.47, against 0.00 for a pure singlet), which makes CCSD(T) less sure.", "ωB97M-V": 5.82, "PBE0-D3(BJ)": 5.81, "r²SCAN-D4": 5.79, "B2GP-PLYP-D3(BJ)": 5.74, "CCSD(T)": 5.89}, {"member": "Hf(NEt2) (X = NEt2, diethylamido)", "note": "In the reference determinant of CCSD(T), Hf(NEt2)⁺ is a mixture of spins (⟨S²⟩ is 0.47, against 0.00 for a pure singlet), which makes CCSD(T) less sure.", "ωB97M-V": 5.75, "PBE0-D3(BJ)": 5.72, "r²SCAN-D4": 5.7, "B2GP-PLYP-D3(BJ)": 5.66, "CCSD(T)": 5.82}, {"member": "Hf(OH) (X = OH, hydroxo)", "note": "In ωB97M-V, Hf(OH)⁺ is a mixture of spins (⟨S²⟩ is 0.22, against 0.00 for a pure singlet), and no energy is corrected for that.", "ωB97M-V": 6.42, "PBE0-D3(BJ)": 6.43, "r²SCAN-D4": 6.38, "B2GP-PLYP-D3(BJ)": 6.44, "CCSD(T)": 6.5}, {"member": "Hf(OMe) (X = OMe, methoxo)", "note": "In the reference determinant of CCSD(T), Hf(OMe)⁺ is a mixture of spins (⟨S²⟩ is 0.44, against 0.00 for a pure singlet), which makes CCSD(T) less sure.", "ωB97M-V": 6.11, "PBE0-D3(BJ)": 6.13, "r²SCAN-D4": 6.1, "B2GP-PLYP-D3(BJ)": 6.03, "CCSD(T)": 6.15}, {"member": "Hf(OEt) (X = OEt, ethoxo)", "note": "In the reference determinant of CCSD(T), Hf(OEt)⁺ is a mixture of spins (⟨S²⟩ is 0.42, against 0.00 for a pure singlet), which makes CCSD(T) less sure.", "ωB97M-V": 6.02, "PBE0-D3(BJ)": 6.04, "r²SCAN-D4": 6.01, "B2GP-PLYP-D3(BJ)": 5.93, "CCSD(T)": 6.05}, {"member": "Hf(OiPr) (X = OiPr, isopropoxo)", "ωB97M-V": 5.94, "PBE0-D3(BJ)": 5.96, "r²SCAN-D4": 5.93, "B2GP-PLYP-D3(BJ)": 5.84, "CCSD(T)": 5.92}, {"member": "Hf(SH) (X = SH, sulfanyl)", "note": "In the reference determinant of B2GP-PLYP-D3(BJ), Hf(SH) is a mixture of spins (⟨S²⟩ is 0.94, against 0.75 for a pure doublet), which makes B2GP-PLYP-D3(BJ) less sure. In ωB97M-V, Hf(SH)⁺ is a mixture of spins (⟨S²⟩ is 0.34, against 0.00 for a pure singlet), and no energy is corrected for that.", "ωB97M-V": 6.68, "PBE0-D3(BJ)": 6.63, "r²SCAN-D4": 6.57, "B2GP-PLYP-D3(BJ)": 6.64, "CCSD(T)": 6.75}], "agreement": {"margin": 0.05, "all methods": {"on_each_member's_sign": {"agree": 20, "disagree": 0}, "on_each_pair's_order": {"agree": 163, "disagree": 9, "too_close_to_tell": 18}}, "PBE0-D3(BJ) against ωB97M-V": {"on_each_member's_sign": {"agree": 20, "disagree": 0}, "on_each_pair's_order": {"agree": 176, "disagree": 0, "too_close_to_tell": 14}, "mean_difference": -0.0365, "mean_absolute_difference_as_percent_of_the_mean_size": 0.7, "mean_absolute_difference_in_changes_between_members_as_percent_of_their_mean_size": 9.1}, "r²SCAN-D4 against ωB97M-V": {"on_each_member's_sign": {"agree": 20, "disagree": 0}, "on_each_pair's_order": {"agree": 172, "disagree": 1, "too_close_to_tell": 17}, "mean_difference": -0.0765, "mean_absolute_difference_as_percent_of_the_mean_size": 1.2, "mean_absolute_difference_in_changes_between_members_as_percent_of_their_mean_size": 13.5}, "B2GP-PLYP-D3(BJ) against ωB97M-V": {"on_each_member's_sign": {"agree": 20, "disagree": 0}, "on_each_pair's_order": {"agree": 174, "disagree": 0, "too_close_to_tell": 16}, "mean_difference": -0.042, "mean_absolute_difference_as_percent_of_the_mean_size": 0.7, "mean_absolute_difference_in_changes_between_members_as_percent_of_their_mean_size": 9.3}, "CCSD(T) against ωB97M-V": {"on_each_member's_sign": {"agree": 20, "disagree": 0}, "on_each_pair's_order": {"agree": 170, "disagree": 3, "too_close_to_tell": 17}, "mean_difference": 0.085, "mean_absolute_difference_as_percent_of_the_mean_size": 1.4, "mean_absolute_difference_in_changes_between_members_as_percent_of_their_mean_size": 11.6}}}, {"quantity": "the adiabatic electron affinity, in eV", "methods_and_checks": ["Single points in PySCF, in a triple-zeta basis with diffuse functions (quadruple zeta for CCSD(T)), on ωB97X-D3(BJ) structures, with a shared spin–orbit shift and, unless the value is vertical, zero-point energy. A member may never have been made. Each ion has the lowest form that any start reached. Other isomers weren't searched for, and may lie lower. The check that follows covers only the members that are marked as within it. On 36 measured adiabatic electron affinities of transition metals' compounds (mostly oxides and carbonyls, with only two halides), ωB97M-V is off by a mean of 0.20 eV (9.8%), which passes the limit of 12% that was set beforehand, as do its trends."], "members": [{"member": "HfCp (X = Cp)", "note": "HfCp⁻ holds its electron so weakly that more diffuse functions might bind it markedly more. In the reference determinant of CCSD(T), HfCp is a mixture of spins (⟨S²⟩ is 0.97, against 0.75 for a pure doublet), which makes CCSD(T) and B2GP-PLYP-D3(BJ) less sure. Its own record has more doubts.", "ωB97M-V": 0.23, "PBE0-D3(BJ)": 0.49, "r²SCAN-D4": 0.54, "B2GP-PLYP-D3(BJ)": 0.29, "CCSD(T)": 0.39}, {"member": "Hf(MeCp) (X = MeCp, methylcyclopentadienyl)", "note": "Hf(MeCp)⁻ holds its electron so weakly that more diffuse functions might bind it markedly more. In the reference determinant of CCSD(T), Hf(MeCp) is a mixture of spins (⟨S²⟩ is 0.96, against 0.75 for a pure doublet), which makes CCSD(T) and B2GP-PLYP-D3(BJ) less sure. Its own record has more doubts.", "ωB97M-V": 0.2, "PBE0-D3(BJ)": 0.46, "r²SCAN-D4": 0.51, "B2GP-PLYP-D3(BJ)": 0.28, "CCSD(T)": 0.37}, {"member": "Hf(EtCp) (X = EtCp, ethylcyclopentadienyl)", "note": "In the reference determinant of CCSD(T), Hf(EtCp) is a mixture of spins (⟨S²⟩ is 0.96, against 0.75 for a pure doublet), which makes CCSD(T) and B2GP-PLYP-D3(BJ) less sure. The singlet of Hf(EtCp)⁻ lies too close to its triplet to be sure of its spin. Its own record has more doubts.", "ωB97M-V": 0.22, "PBE0-D3(BJ)": 0.48, "r²SCAN-D4": 0.53, "B2GP-PLYP-D3(BJ)": 0.3, "CCSD(T)": 0.4}, {"member": "HfH (X = H)", "note": "It's within the check.", "ωB97M-V": 0.22, "PBE0-D3(BJ)": 0.45, "r²SCAN-D4": 0.51, "B2GP-PLYP-D3(BJ)": 0.23, "CCSD(T)": 0.31}, {"member": "HfMe (X = Me)", "note": "In ωB97M-V the anion lies above the neutral and a free electron, so it's at best metastable. HfMe⁻ holds its electron so weakly that more diffuse functions might bind it markedly more.", "ωB97M-V": -0.02, "PBE0-D3(BJ)": 0.21, "r²SCAN-D4": 0.29, "B2GP-PLYP-D3(BJ)": 0.03, "CCSD(T)": 0.12}, {"member": "HfEt (X = Et)", "note": "In ωB97M-V the anion lies above the neutral and a free electron, so it's at best metastable. HfEt⁻ holds its electron so weakly that more diffuse functions might bind it markedly more.", "ωB97M-V": -0.04, "PBE0-D3(BJ)": 0.19, "r²SCAN-D4": 0.31, "B2GP-PLYP-D3(BJ)": 0.0, "CCSD(T)": 0.11}, {"member": "HfF (X = F)", "note": "In ωB97M-V the anion lies above the neutral and a free electron, so it's at best metastable. HfF⁻ holds its electron so weakly that more diffuse functions might bind it markedly more.", "ωB97M-V": -0.01, "PBE0-D3(BJ)": 0.22, "r²SCAN-D4": 0.29, "B2GP-PLYP-D3(BJ)": 0.04, "CCSD(T)": 0.11}, {"member": "HfCl (X = Cl)", "note": "The spin–orbit shift, which is only rough for a transition metal's ions, is 0.14 eV for this value. In the reference determinant of B2GP-PLYP-D3(BJ), HfCl is a mixture of spins (⟨S²⟩ is 0.90, against 0.75 for a pure doublet), which makes B2GP-PLYP-D3(BJ) less sure.", "ωB97M-V": 0.33, "PBE0-D3(BJ)": 0.51, "r²SCAN-D4": 0.6, "B2GP-PLYP-D3(BJ)": 0.36, "CCSD(T)": 0.38}, {"member": "HfBr (X = Br)", "note": "In the reference determinant of B2GP-PLYP-D3(BJ), HfBr is a mixture of spins (⟨S²⟩ is 0.94, against 0.75 for a pure doublet), which makes B2GP-PLYP-D3(BJ) less sure.", "ωB97M-V": 0.55, "PBE0-D3(BJ)": 0.71, "r²SCAN-D4": 0.79, "B2GP-PLYP-D3(BJ)": 0.58, "CCSD(T)": 0.59}, {"member": "HfI (X = I)", "note": "In the reference determinant of B2GP-PLYP-D3(BJ), HfI is a mixture of spins (⟨S²⟩ is 1.01, against 0.75 for a pure doublet), which makes B2GP-PLYP-D3(BJ) less sure.", "ωB97M-V": 0.81, "PBE0-D3(BJ)": 0.93, "r²SCAN-D4": 1.01, "B2GP-PLYP-D3(BJ)": 0.82, "CCSD(T)": 0.82}, {"member": "Hf(NCO) (X = NCO, isocyanato)", "ωB97M-V": 0.42, "PBE0-D3(BJ)": 0.61, "r²SCAN-D4": 0.69, "B2GP-PLYP-D3(BJ)": 0.46, "CCSD(T)": 0.52}, {"member": "Hf(NH2) (X = NH2, amido)", "note": "The lowest form found of Hf(NH2)⁻ doesn't hold its electron in ωB97M-V."}, {"member": "Hf(NMe2) (X = NMe2, dimethylamido)", "note": "The lowest form found of Hf(NMe2)⁻ doesn't hold its electron in ωB97M-V."}, {"member": "Hf(NEtMe) (X = NEtMe, ethylmethylamido)", "note": "The lowest form found of Hf(NEtMe)⁻ doesn't hold its electron in ωB97M-V."}, {"member": "Hf(NEt2) (X = NEt2, diethylamido)", "note": "The lowest form found of Hf(NEt2)⁻ doesn't hold its electron in ωB97M-V."}, {"member": "Hf(OH) (X = OH, hydroxo)", "note": "In ωB97M-V the anion lies above the neutral and a free electron, so it's at best metastable. Hf(OH)⁻ holds its electron so weakly that more diffuse functions might bind it markedly more. In ωB97M-V, Hf(OH)⁻ slid away from the electronic state that it started in.", "ωB97M-V": -0.16, "PBE0-D3(BJ)": 0.08, "r²SCAN-D4": 0.19, "B2GP-PLYP-D3(BJ)": -0.12, "CCSD(T)": -0.04}, {"member": "Hf(OMe) (X = OMe, methoxo)", "note": "The lowest form found of Hf(OMe)⁻ doesn't hold its electron in ωB97M-V."}, {"member": "Hf(OEt) (X = OEt, ethoxo)", "note": "The lowest form found of Hf(OEt)⁻ doesn't hold its electron in ωB97M-V."}, {"member": "Hf(OiPr) (X = OiPr, isopropoxo)", "note": "The lowest form found of Hf(OiPr)⁻ doesn't hold its electron in ωB97M-V."}, {"member": "Hf(SH) (X = SH, sulfanyl)", "note": "Hf(SH)⁻ has 1 stretched or broken S–H bond (3.62 Å) and 1 new Hf–H contact at a bonding distance (1.92 Å). So this value isn't comparable with an intact ion's. In ωB97M-V the neutral is 0.84 eV lower at the anion's structure than at its own, so it has a lower form. In the reference determinant of B2GP-PLYP-D3(BJ), Hf(SH) is a mixture of spins (⟨S²⟩ is 0.94, against 0.75 for a pure doublet), which makes B2GP-PLYP-D3(BJ) less sure.", "ωB97M-V": 2.66, "PBE0-D3(BJ)": 2.71, "r²SCAN-D4": 2.89, "B2GP-PLYP-D3(BJ)": 2.83, "CCSD(T)": 2.94}], "agreement": {"margin": 0.05, "all methods": {"on_each_member's_sign": {"agree": 9, "disagree": 1, "too_close_to_tell": 3}, "on_each_pair's_order": {"agree": 66, "disagree": 0, "too_close_to_tell": 12}}, "PBE0-D3(BJ) against ωB97M-V": {"on_each_member's_sign": {"agree": 9, "disagree": 1, "too_close_to_tell": 3}, "on_each_pair's_order": {"agree": 66, "disagree": 0, "too_close_to_tell": 12}, "mean_difference": 0.203, "mean_absolute_difference_as_percent_of_the_mean_size": 45.0, "mean_absolute_difference_in_changes_between_members_as_percent_of_their_mean_size": 10.5}, "r²SCAN-D4 against ωB97M-V": {"on_each_member's_sign": {"agree": 9, "disagree": 1, "too_close_to_tell": 3}, "on_each_pair's_order": {"agree": 69, "disagree": 0, "too_close_to_tell": 9}, "mean_difference": 0.288, "mean_absolute_difference_as_percent_of_the_mean_size": 63.7, "mean_absolute_difference_in_changes_between_members_as_percent_of_their_mean_size": 8.0}, "B2GP-PLYP-D3(BJ) against ωB97M-V": {"on_each_member's_sign": {"agree": 10, "disagree": 0, "too_close_to_tell": 3}, "on_each_pair's_order": {"agree": 69, "disagree": 0, "too_close_to_tell": 9}, "mean_difference": 0.0531, "mean_absolute_difference_as_percent_of_the_mean_size": 11.8, "mean_absolute_difference_in_changes_between_members_as_percent_of_their_mean_size": 6.5}, "CCSD(T) against ωB97M-V": {"on_each_member's_sign": {"agree": 9, "disagree": 0, "too_close_to_tell": 4}, "on_each_pair's_order": {"agree": 66, "disagree": 0, "too_close_to_tell": 12}, "mean_difference": 0.124, "mean_absolute_difference_as_percent_of_the_mean_size": 27.4, "mean_absolute_difference_in_changes_between_members_as_percent_of_their_mean_size": 12.5}}}, {"quantity": "the peak of the total cross section for ionisation by electrons, in Å²", "methods_and_checks": ["The binary-encounter-Bethe (BEB) model, on PySCF's Hartree–Fock orbitals with its threshold moved to DFT's ionisation energy, or on G₀W₀'s levels from ωB97X-D3(BJ). Both have core potentials beyond Ne. On 1 measured peak cross section of a transition metal's compound, BEB on Hartree–Fock's levels is off by 0.30 Å² (2.0%), but that is too few to judge."], "members": [{"member": "HfCp (X = Cp)", "note": "In the reference determinant of CCSD(T), HfCp is a mixture of spins (⟨S²⟩ is 0.97, against 0.75 for a pure doublet), which makes CCSD(T) and B2GP-PLYP-D3(BJ) less sure.", "BEB on Hartree–Fock's levels": 17.2, "BEB on G₀W₀'s levels": 18.9}, {"member": "Hf(MeCp) (X = MeCp, methylcyclopentadienyl)", "note": "In the reference determinant of CCSD(T), Hf(MeCp) is a mixture of spins (⟨S²⟩ is 0.96, against 0.75 for a pure doublet), which makes CCSD(T) and B2GP-PLYP-D3(BJ) less sure.", "BEB on Hartree–Fock's levels": 19.9, "BEB on G₀W₀'s levels": 22.0}, {"member": "Hf(EtCp) (X = EtCp, ethylcyclopentadienyl)", "note": "In the reference determinant of CCSD(T), Hf(EtCp) is a mixture of spins (⟨S²⟩ is 0.96, against 0.75 for a pure doublet), which makes CCSD(T) and B2GP-PLYP-D3(BJ) less sure.", "BEB on Hartree–Fock's levels": 22.3, "BEB on G₀W₀'s levels": 24.9}, {"member": "HfH (X = H)", "BEB on Hartree–Fock's levels": 7.54, "BEB on G₀W₀'s levels": 7.89}, {"member": "HfMe (X = Me)", "BEB on Hartree–Fock's levels": 10.1, "BEB on G₀W₀'s levels": 10.8}, {"member": "HfEt (X = Et)", "BEB on Hartree–Fock's levels": 12.7, "BEB on G₀W₀'s levels": 13.7}, {"member": "HfF (X = F)", "BEB on Hartree–Fock's levels": 6.79, "BEB on G₀W₀'s levels": 7.32}, {"member": "HfCl (X = Cl)", "note": "In the reference determinant of B2GP-PLYP-D3(BJ), HfCl is a mixture of spins (⟨S²⟩ is 0.90, against 0.75 for a pure doublet), which makes B2GP-PLYP-D3(BJ) less sure.", "BEB on Hartree–Fock's levels": 9.36, "BEB on G₀W₀'s levels": 10.0}, {"member": "HfBr (X = Br)", "note": "In the reference determinant of B2GP-PLYP-D3(BJ), HfBr is a mixture of spins (⟨S²⟩ is 0.94, against 0.75 for a pure doublet), which makes B2GP-PLYP-D3(BJ) less sure.", "BEB on Hartree–Fock's levels": 10.4, "BEB on G₀W₀'s levels": 11.1}, {"member": "HfI (X = I)", "note": "In the reference determinant of B2GP-PLYP-D3(BJ), HfI is a mixture of spins (⟨S²⟩ is 1.01, against 0.75 for a pure doublet), which makes B2GP-PLYP-D3(BJ) less sure.", "BEB on Hartree–Fock's levels": 11.9, "BEB on G₀W₀'s levels": 12.6}, {"member": "Hf(NCO) (X = NCO, isocyanato)", "BEB on Hartree–Fock's levels": 9.96, "BEB on G₀W₀'s levels": 11.0}, {"member": "Hf(NH2) (X = NH2, amido)", "BEB on Hartree–Fock's levels": 9.58, "BEB on G₀W₀'s levels": 10.2}, {"member": "Hf(NMe2) (X = NMe2, dimethylamido)", "BEB on Hartree–Fock's levels": 14.5, "BEB on G₀W₀'s levels": 15.9}, {"member": "Hf(NEtMe) (X = NEtMe, ethylmethylamido)", "BEB on Hartree–Fock's levels": 16.9, "BEB on G₀W₀'s levels": 18.8}, {"member": "Hf(NEt2) (X = NEt2, diethylamido)", "BEB on Hartree–Fock's levels": 19.6, "BEB on G₀W₀'s levels": 21.6}, {"member": "Hf(OH) (X = OH, hydroxo)", "BEB on Hartree–Fock's levels": 8.41, "BEB on G₀W₀'s levels": 8.99}, {"member": "Hf(OMe) (X = OMe, methoxo)", "BEB on Hartree–Fock's levels": 10.9, "BEB on G₀W₀'s levels": 11.8}, {"member": "Hf(OEt) (X = OEt, ethoxo)", "BEB on Hartree–Fock's levels": 13.3, "BEB on G₀W₀'s levels": 14.5}, {"member": "Hf(OiPr) (X = OiPr, isopropoxo)", "BEB on Hartree–Fock's levels": 15.7, "BEB on G₀W₀'s levels": 17.3}, {"member": "Hf(SH) (X = SH, sulfanyl)", "note": "In the reference determinant of B2GP-PLYP-D3(BJ), Hf(SH) is a mixture of spins (⟨S²⟩ is 0.94, against 0.75 for a pure doublet), which makes B2GP-PLYP-D3(BJ) less sure.", "BEB on Hartree–Fock's levels": 10.7, "BEB on G₀W₀'s levels": 11.4}], "agreement": {"BEB on G₀W₀'s levels against BEB on Hartree–Fock's levels": {"on_each_member's_sign": {"agree": 20, "disagree": 0}, "on_each_pair's_order": {"agree": 189, "disagree": 1}, "mean_difference": 1.15, "mean_absolute_difference_as_percent_of_the_mean_size": 8.9, "mean_absolute_difference_in_changes_between_members_as_percent_of_their_mean_size": 14.1}}}, {"quantity": "the mean static electronic polarisability, in Å³", "methods_and_checks": ["ωB97M-V without its VV10 term, in PySCF, with all electrons in x2c-TZVPPall and diffuse functions. The polarisability is the electronic part alone, from the dipole in small static fields. The check that follows covers only the members that are marked as within it. On 16 measured polarisabilities (of hydrides, halides, three metallocenes and OsO4), ωB97M-V is off by a mean of 0.31 Å³ (3.6%), which passes the limit of 6% that was set beforehand, as do its trends."], "members": [{"member": "HfCp (X = Cp)", "note": "In the reference determinant of CCSD(T), HfCp is a mixture of spins (⟨S²⟩ is 0.97, against 0.75 for a pure doublet), which makes CCSD(T) and B2GP-PLYP-D3(BJ) less sure.", "ωB97M-V": 20.7}, {"member": "Hf(MeCp) (X = MeCp, methylcyclopentadienyl)", "note": "In the reference determinant of CCSD(T), Hf(MeCp) is a mixture of spins (⟨S²⟩ is 0.96, against 0.75 for a pure doublet), which makes CCSD(T) and B2GP-PLYP-D3(BJ) less sure.", "ωB97M-V": 22.9}, {"member": "Hf(EtCp) (X = EtCp, ethylcyclopentadienyl)", "note": "In the reference determinant of CCSD(T), Hf(EtCp) is a mixture of spins (⟨S²⟩ is 0.96, against 0.75 for a pure doublet), which makes CCSD(T) and B2GP-PLYP-D3(BJ) less sure.", "ωB97M-V": 24.6}, {"member": "HfH (X = H)", "ωB97M-V": 13.2}, {"member": "HfMe (X = Me)", "ωB97M-V": 15.6}, {"member": "HfEt (X = Et)", "ωB97M-V": 17.3}, {"member": "HfF (X = F)", "ωB97M-V": 12.3}, {"member": "HfCl (X = Cl)", "note": "In the reference determinant of B2GP-PLYP-D3(BJ), HfCl is a mixture of spins (⟨S²⟩ is 0.90, against 0.75 for a pure doublet), which makes B2GP-PLYP-D3(BJ) less sure.", "ωB97M-V": 14.1}, {"member": "HfBr (X = Br)", "note": "In the reference determinant of B2GP-PLYP-D3(BJ), HfBr is a mixture of spins (⟨S²⟩ is 0.94, against 0.75 for a pure doublet), which makes B2GP-PLYP-D3(BJ) less sure.", "ωB97M-V": 15.1}, {"member": "HfI (X = I)", "note": "In the reference determinant of B2GP-PLYP-D3(BJ), HfI is a mixture of spins (⟨S²⟩ is 1.01, against 0.75 for a pure doublet), which makes B2GP-PLYP-D3(BJ) less sure.", "ωB97M-V": 17.0}, {"member": "Hf(NCO) (X = NCO, isocyanato)", "ωB97M-V": 16.1}, {"member": "Hf(NH2) (X = NH2, amido)", "ωB97M-V": 15.1}, {"member": "Hf(NMe2) (X = NMe2, dimethylamido)", "ωB97M-V": 18.8}, {"member": "Hf(NEtMe) (X = NEtMe, ethylmethylamido)", "ωB97M-V": 20.6}, {"member": "Hf(NEt2) (X = NEt2, diethylamido)", "ωB97M-V": 22.4}, {"member": "Hf(OH) (X = OH, hydroxo)", "ωB97M-V": 13.9}, {"member": "Hf(OMe) (X = OMe, methoxo)", "ωB97M-V": 16.2}, {"member": "Hf(OEt) (X = OEt, ethoxo)", "ωB97M-V": 18.1}, {"member": "Hf(OiPr) (X = OiPr, isopropoxo)", "ωB97M-V": 19.8}, {"member": "Hf(SH) (X = SH, sulfanyl)", "note": "In the reference determinant of B2GP-PLYP-D3(BJ), Hf(SH) is a mixture of spins (⟨S²⟩ is 0.94, against 0.75 for a pure doublet), which makes B2GP-PLYP-D3(BJ) less sure.", "ωB97M-V": 15.9}]}]}